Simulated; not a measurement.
{"formula": "Ba2HgS5", "space_group": "Pnma", "property": "formation and cohesive energy", "units": {"formation energy": "eV per atom", "cohesive energy": "eV per atom"}, "notes": ["The measured volume is a single paper's, mostly at room temperature, and other papers' can differ from it by 1 or 2%.", "These energies are for 0 K, without zero-point motion, and without spin–orbit coupling unless their method names it.", "The starting structure is a measured one from the Crystallography Open Database, with 32 atoms in the primitive cell.", "A method without structure_from relaxed the crystal itself. Its time sums all of its runs on this crystal, with any search of magnetic orders. A method with structure_from starts from that ground state, whose runs its time leaves out, and so does one with relaxed_again_from, which then relaxes the crystal by its own method. Runs on elements and free atoms, which many crystals share, are mostly left out too. Machines differ, so like runs' times can differ severalfold. K-points are counted before symmetry."], "calculated": {"the local density approximation": [{"method": "LDA", "program": "our DFT code", "notes": ["Its PAW files were made for PBE, and in tests two programs' LDA formation energies typically differed by 0.01 eV per atom, and by 0.02 in oxides."], "values": {"formation energy": -1.237}, "volume_above_measured_percent": -7.4, "vCPU_hours": 0.44, "longest_run": "Our DFT code, LDA single point (32 atoms, 18 k-points, spin-polarised): 87 s on 4 vCPUs (Intel Xeon)"}], "GGAs": [{"method": "BLYP", "program": "our DFT code", "values": {"formation energy": -1.165}, "volume_above_measured_percent": 11.3, "vCPU_hours": 0.43, "longest_run": "Our DFT code, BLYP single point (32 atoms, 18 k-points, spin-polarised): 93 s on 4 vCPUs (Intel Xeon)"}, {"method": "PBE", "program": "VASP 6.6.1", "values": {"formation energy": -1.167}, "volume_above_measured_percent": 3.5, "notes_on_the_results": {"notes": ["Its formation energy is from bcc Ba (space group Im-3m), simple cubic Hg (space group Pm-3m, not its usual form) and orthorhombic S₈ (space group Fddd)."]}}, {"method": "PBE", "program": "our DFT code", "values": {"formation energy": -1.17}, "volume_above_measured_percent": 3.5, "vCPU_hours": 0.43, "longest_run": "Our DFT code, PBE single point (32 atoms, 18 k-points, spin-polarised): 91 s on 4 vCPUs (Intel Xeon)"}, {"method": "PBEsol", "program": "our DFT code", "values": {"formation energy": -1.206}, "volume_above_measured_percent": -3.5, "vCPU_hours": 0.43, "longest_run": "Our DFT code, PBEsol single point (32 atoms, 18 k-points, spin-polarised): 90 s on 4 vCPUs (Intel Xeon)"}, {"method": "PBEsol", "program": "VASP 6.6.1", "values": {"formation energy": -1.203}, "volume_above_measured_percent": -3.4}, {"method": "revPBE", "program": "our DFT code", "values": {"formation energy": -1.09}, "volume_above_measured_percent": 8.3, "vCPU_hours": 0.58, "longest_run": "Our DFT code, revPBE single point (32 atoms, 18 k-points, spin-polarised): 91 s on 4 vCPUs (Intel Xeon)"}, {"method": "RPBE", "program": "our DFT code", "values": {"formation energy": -1.077}, "volume_above_measured_percent": 10.1, "vCPU_hours": 0.5, "longest_run": "Our DFT code, RPBE single point (32 atoms, 18 k-points, spin-polarised): 91 s on 4 vCPUs (Intel Xeon)"}], "GGAs with dispersion forces": [{"method": "BEEF-vdW", "program": "VASP 6.6.1", "values": {"formation energy": -1.198}, "volume_above_measured_percent": 5.4, "notes_on_the_results": {"notes": ["Its formation energy is from bcc Ba (space group Im-3m), fcc Hg (space group Fm-3m, not its usual form; BEEF-vdW hardly binds mercury, so this is a much expanded insulator, and not the metal) and orthorhombic S₈ (space group Fddd)."]}}, {"method": "optB86b-vdW", "program": "VASP 6.6.1", "values": {"formation energy": -1.259}, "volume_above_measured_percent": -1.7}, {"method": "optB88-vdW", "program": "VASP 6.6.1", "values": {"formation energy": -1.286}, "volume_above_measured_percent": 0.1}, {"method": "PBE+D3", "program": "our DFT code", "values": {"formation energy": -1.24}, "volume_above_measured_percent": -2.2, "vCPU_hours": 0.45, "longest_run": "Our DFT code, PBE+D3 single point (32 atoms, 18 k-points, spin-polarised): 90 s on 4 vCPUs (Intel Xeon)"}, {"method": "rev-vdW-DF2", "program": "VASP 6.6.1", "values": {"formation energy": -1.252}, "volume_above_measured_percent": -1.2}, {"method": "revPBE+D3", "program": "our DFT code", "values": {"formation energy": -1.257}, "volume_above_measured_percent": -3.2, "vCPU_hours": 0.45, "longest_run": "Our DFT code, revPBE+D3 single point (32 atoms, 18 k-points, spin-polarised): 90 s on 4 vCPUs (Intel Xeon)"}, {"method": "rVV10", "program": "VASP 6.6.1", "values": {"formation energy": -1.237}, "volume_above_measured_percent": 1.2}, {"method": "vdW-DF-cx", "program": "VASP 6.6.1", "values": {"formation energy": -1.252}, "volume_above_measured_percent": -3.4}, {"method": "vdW-DF2", "program": "VASP 6.6.1", "values": {"formation energy": -1.269}, "volume_above_measured_percent": 9.4}, {"method": "vdW-DF3-opt2", "program": "VASP 6.6.1", "values": {"formation energy": -1.256}, "volume_above_measured_percent": -2.1}], "meta-GGAs": [{"method": "LAK", "program": "VASP 6.6.1", "values": {"formation energy": -1.331}, "volume_above_measured_percent": 5.2}, {"method": "MS2", "program": "VASP 6.6.1", "values": {"formation energy": -1.285}, "volume_above_measured_percent": 1.0}, {"method": "revTPSS", "program": "VASP 6.6.1", "notes": ["In our tests this functional took one or more elements, which it isn't run on, to energies that seem too low by over 0.1 eV per atom. A compound could do the same."], "values": {"formation energy": -1.24}, "volume_above_measured_percent": 0.7}, {"method": "r²SCAN", "program": "our DFT code", "values": {"formation energy": -1.362, "cohesive energy": 3.78}, "volume_above_measured_percent": 1.6, "vCPU_hours": 0.53, "longest_run": "Our DFT code, r²SCAN relaxation (32 atoms, 18 k-points, 6 steps): 34 s on 16 vCPUs (Intel Xeon)"}, {"method": "r²SCAN", "program": "VASP 6.6.1", "values": {"formation energy": -1.364, "cohesive energy": 3.76}, "volume_above_measured_percent": 1.6}, {"method": "r²SCAN", "program": "ABINIT 10.8.3", "values": {"formation energy": -1.342}, "volume_above_measured_percent": 2.7}, {"method": "r²SCAN+D3", "program": "our DFT code", "values": {"formation energy": -1.386}, "volume_above_measured_percent": -0.9, "vCPU_hours": 0.52, "longest_run": "Our DFT code, r²SCAN+D3 single point (32 atoms, 18 k-points, spin-polarised): 27 s on 16 vCPUs (Intel Xeon)"}, {"method": "r²SCAN+D4", "program": "our DFT code", "values": {"formation energy": -1.372}, "volume_above_measured_percent": -0.1, "vCPU_hours": 0.56, "longest_run": "Our DFT code, r²SCAN+D4 relaxation (32 atoms, 18 k-points, 7 steps): 40 s on 16 vCPUs (Intel Xeon)"}, {"method": "r²SCAN+rVV10", "program": "our DFT code", "values": {"formation energy": -1.379, "cohesive energy": 3.95}, "volume_above_measured_percent": -1.1, "vCPU_hours": 0.58, "longest_run": "Our DFT code, r²SCAN+rVV10 single point (32 atoms, 18 k-points, spin-polarised): 34 s on 16 vCPUs (Intel Xeon)"}, {"method": "r²SCAN-L", "program": "VASP 6.6.1", "notes": ["In our tests this functional took one or more elements, which it isn't run on, to energies that seem too low by over 0.1 eV per atom. A compound could do the same."], "values": {"formation energy": -1.314}, "volume_above_measured_percent": 1.0}, {"method": "SCAN", "program": "VASP 6.6.1", "values": {"formation energy": -1.36}, "volume_above_measured_percent": 1.0}, {"method": "r²SCAN+rVV10, corrected for spin–orbit coupling", "program": "our DFT code", "structure_from": "r²SCAN+rVV10", "spin_orbit_shift_from": {"formation energy": "r²SCAN+rVV10+SOC in our DFT code"}, "values": {"formation energy": -1.382}, "vCPU_hours": 0.18, "longest_run": "Our DFT code, r²SCAN+rVV10+SOC single point with band energies (32 atoms, 8 k-points, bands at 13 k-points): 41 s on 16 vCPUs (AMD EPYC)"}, {"method": "r²SCAN, corrected for spin–orbit coupling", "program": "our DFT code", "structure_from": "r²SCAN", "spin_orbit_shift_from": {"formation energy": "r²SCAN+SOC in our DFT code"}, "values": {"formation energy": -1.366}, "vCPU_hours": 0.16, "longest_run": "Our DFT code, r²SCAN+SOC single point with band energies (32 atoms, 8 k-points, bands at 12 k-points): 37 s on 16 vCPUs (Intel Xeon)"}], "hybrid functionals": [{"method": "B3LYP", "program": "our DFT code", "values": {"formation energy": -1.309}, "volume_above_measured_percent": 8.4, "vCPU_hours": 2.0, "longest_run": "Our DFT code, B3LYP single point with band energies (32 atoms, 8 k-points, bands at 1 k-point): 80 s on 32 vCPUs (AMD EPYC)"}, {"method": "HSE06", "program": "our DFT code", "values": {"formation energy": -1.297}, "volume_above_measured_percent": 2.1, "vCPU_hours": 2.1, "longest_run": "Our DFT code, HSE06 relaxation (32 atoms, 8 k-points, 6 steps): 1.7 min on 32 vCPUs (AMD EPYC)"}, {"method": "HSE06", "program": "VASP 6.6.1", "values": {"formation energy": -1.291}, "volume_above_measured_percent": 2.0}, {"method": "HSE06+D3", "program": "our DFT code", "values": {"formation energy": -1.392}, "volume_above_measured_percent": -4.8, "vCPU_hours": 2.0, "longest_run": "Our DFT code, HSE06+D3 relaxation (32 atoms, 8 k-points, 7 steps): 1.9 min on 32 vCPUs (AMD EPYC)"}, {"method": "HSEsol", "program": "our DFT code", "values": {"formation energy": -1.328}, "volume_above_measured_percent": -2.6, "vCPU_hours": 7.1, "longest_run": "Our DFT code, HSEsol relaxation (32 atoms, 8 k-points, 5 steps): 8.7 min on 32 vCPUs (Intel Xeon)"}, {"method": "PBE0", "program": "our DFT code", "values": {"formation energy": -1.316}, "volume_above_measured_percent": 1.9, "vCPU_hours": 1.4, "longest_run": "Our DFT code, PBE0 relaxation (32 atoms, 8 k-points, 6 steps): 63 s on 32 vCPUs (AMD EPYC)"}, {"method": "r²SCAN0", "program": "our DFT code", "values": {"formation energy": -1.437}, "volume_above_measured_percent": 1.1, "vCPU_hours": 2.0, "longest_run": "Our DFT code, r²SCAN0 relaxation (32 atoms, 8 k-points, 6 steps): 1.9 min on 32 vCPUs (Intel Xeon)"}, {"method": "r²SCANh", "program": "our DFT code", "values": {"formation energy": -1.392}, "volume_above_measured_percent": 1.4, "vCPU_hours": 1.8, "longest_run": "Our DFT code, r²SCANh relaxation (32 atoms, 8 k-points, 5 steps): 74 s on 32 vCPUs (Intel Xeon)"}, {"method": "HSE06, corrected for spin–orbit coupling", "program": "our DFT code", "structure_from": "HSE06", "spin_orbit_shift_from": {"formation energy": "r²SCAN+SOC in our DFT code"}, "values": {"formation energy": -1.301}, "vCPU_hours": 1.2, "longest_run": "Our DFT code, HSE06+SOC single point with band energies (32 atoms, 4 k-points, bands at 1 k-point): 3.8 min on 16 vCPUs (AMD EPYC)"}]}, "without_a_value": [{"methods": ["AM05 in VASP"], "why": "It ran, and gave no value of this that we count. Its report says: Elemental S couldn't be calculated in AM05, so there is no formation energy."}, {"methods": ["OFR2 in VASP"], "why": "Our set-up doesn't run it."}], "notes_on_the_results": {"notes_on_several_methods": [{"methods": ["RPBE", "vdW-DF2", "LAK", "r²SCAN-L"], "note": "Its formation energy is from bcc Ba (space group Im-3m), fcc Hg (space group Fm-3m, not its usual form) and orthorhombic S₈ (space group Fddd)."}]}}